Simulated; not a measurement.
{"series": "A molecule parts over two of the surface's atoms (the proton's relay: H₂O; the surface: amorphous InGaZnO₄ with 6.9 OH per nm²; the atoms to which its halves are drawn: Zn and OH)", "what_changes": "the etchant", "about": "These values are gathered from the members' own records, and the series may have further members that aren't given here. A pair of members is compared in the methods that have both. The methods disagree on it if two put it in opposite orders, each by more than any stated margin, and it's otherwise too close to tell if one is within that margin. Signs are counted likewise. A percentage is null where the mean size is within the margin. Agreement between methods doesn't show that they're right.", "quantities": [{"quantity": "the adsorption energy, in eV", "methods_and_checks": ["Plane-wave PAW DFT on slabs in the DFT code, with no zero-point terms. A learned potential proposed the structures, r²SCAN+rVV10 converged them, and any other method is a single point on those. This sort of step hasn't been checked against measurements. Where 17 saddles from the same search were set against experiments, mostly for small molecules on silicon and metals, r²SCAN+rVV10's energy from the gas was off by 0.38 eV on average (70% of their mean size), and too low in 16. RPBE has no dispersion term, so can put a state that dispersion binds, as it does a large adsorbed molecule, far too high. The methods' agreement is therefore also counted without it."], "members": [{"member": "HCl", "note": "Its own record lists a doubt. Its path starts after some of the surface's atoms have changed their bonds, whose barrier wasn't calculated.", "r²SCAN+rVV10": -1.23, "HSE06-D3(BJ)": -1.17, "rev-vdW-DF2": -1.05, "RPBE": -0.37, "ωB97M-V": -1.1}, {"member": "HF", "note": "Its own record lists a doubt.", "r²SCAN+rVV10": -1.83, "HSE06-D3(BJ)": -1.75, "rev-vdW-DF2": -1.75, "RPBE": -1.2, "ωB97M-V": -1.6}], "agreement": {"margin": 0.03, "all methods but RPBE": {"on_each_member's_sign": {"agree": 2, "disagree": 0}, "on_each_pair's_order": {"agree": 1, "disagree": 0}}, "all methods": {"on_each_member's_sign": {"agree": 2, "disagree": 0}, "on_each_pair's_order": {"agree": 1, "disagree": 0}}, "HSE06-D3(BJ) against r²SCAN+rVV10": {"on_each_member's_sign": {"agree": 2, "disagree": 0}, "on_each_pair's_order": {"agree": 1, "disagree": 0}, "mean_difference": 0.07, "mean_absolute_difference_as_percent_of_the_mean_size": 4.6, "mean_absolute_difference_in_changes_between_members_as_percent_of_their_mean_size": 3.3}, "rev-vdW-DF2 against r²SCAN+rVV10": {"on_each_member's_sign": {"agree": 2, "disagree": 0}, "on_each_pair's_order": {"agree": 1, "disagree": 0}, "mean_difference": 0.13, "mean_absolute_difference_as_percent_of_the_mean_size": 8.5, "mean_absolute_difference_in_changes_between_members_as_percent_of_their_mean_size": 16.7}, "ωB97M-V against r²SCAN+rVV10": {"on_each_member's_sign": {"agree": 2, "disagree": 0}, "on_each_pair's_order": {"agree": 1, "disagree": 0}, "mean_difference": 0.18, "mean_absolute_difference_as_percent_of_the_mean_size": 11.8, "mean_absolute_difference_in_changes_between_members_as_percent_of_their_mean_size": 16.7}, "RPBE against r²SCAN+rVV10": {"on_each_member's_sign": {"agree": 2, "disagree": 0}, "on_each_pair's_order": {"agree": 1, "disagree": 0}, "mean_difference": 0.745, "mean_absolute_difference_as_percent_of_the_mean_size": 48.7, "mean_absolute_difference_in_changes_between_members_as_percent_of_their_mean_size": 38.3}}}, {"quantity": "the reaction energy, in eV", "methods_and_checks": ["Plane-wave PAW DFT on slabs in the DFT code, with no zero-point terms. A learned potential proposed the structures, r²SCAN+rVV10 converged them, and any other method is a single point on those. This sort of step hasn't been checked against measurements. Where 17 saddles from the same search were set against experiments, mostly for small molecules on silicon and metals, r²SCAN+rVV10's energy from the gas was off by 0.38 eV on average (70% of their mean size), and too low in 16. RPBE has no dispersion term, so can put a state that dispersion binds, as it does a large adsorbed molecule, far too high. The methods' agreement is therefore also counted without it."], "members": [{"member": "HCl", "note": "Its own record lists a doubt. Its path starts after some of the surface's atoms have changed their bonds, whose barrier wasn't calculated. It's to the lowest product found, which is at another bond or site than the path. The path's own is -0.23 eV in r²SCAN+rVV10.", "r²SCAN+rVV10": -0.83, "HSE06-D3(BJ)": -0.93, "rev-vdW-DF2": -0.77, "RPBE": -0.72, "ωB97M-V": -0.83}, {"member": "HF", "note": "Its own record lists a doubt. It's to the lowest product found, which is at another bond or site than the path. The path's own is +0.83 eV in r²SCAN+rVV10.", "r²SCAN+rVV10": -0.33, "HSE06-D3(BJ)": -0.27, "rev-vdW-DF2": -0.27, "RPBE": -0.33, "ωB97M-V": -0.31}], "agreement": {"margin": 0.03, "all methods but RPBE": {"on_each_member's_sign": {"agree": 2, "disagree": 0}, "on_each_pair's_order": {"agree": 1, "disagree": 0}}, "all methods": {"on_each_member's_sign": {"agree": 2, "disagree": 0}, "on_each_pair's_order": {"agree": 1, "disagree": 0}}, "HSE06-D3(BJ) against r²SCAN+rVV10": {"on_each_member's_sign": {"agree": 2, "disagree": 0}, "on_each_pair's_order": {"agree": 1, "disagree": 0}, "mean_difference": -0.02, "mean_absolute_difference_as_percent_of_the_mean_size": 13.8, "mean_absolute_difference_in_changes_between_members_as_percent_of_their_mean_size": 32.0}, "rev-vdW-DF2 against r²SCAN+rVV10": {"on_each_member's_sign": {"agree": 2, "disagree": 0}, "on_each_pair's_order": {"agree": 1, "disagree": 0}, "mean_difference": 0.06, "mean_absolute_difference_as_percent_of_the_mean_size": 10.3, "mean_absolute_difference_in_changes_between_members_as_percent_of_their_mean_size": 0.0}, "ωB97M-V against r²SCAN+rVV10": {"on_each_member's_sign": {"agree": 2, "disagree": 0}, "on_each_pair's_order": {"agree": 1, "disagree": 0}, "mean_difference": 0.01, "mean_absolute_difference_as_percent_of_the_mean_size": 1.7, "mean_absolute_difference_in_changes_between_members_as_percent_of_their_mean_size": 4.0}, "RPBE against r²SCAN+rVV10": {"on_each_member's_sign": {"agree": 2, "disagree": 0}, "on_each_pair's_order": {"agree": 1, "disagree": 0}, "mean_difference": 0.055, "mean_absolute_difference_as_percent_of_the_mean_size": 9.5, "mean_absolute_difference_in_changes_between_members_as_percent_of_their_mean_size": 22.0}}}]}